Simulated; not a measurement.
{"formula": "MnPt2", "space_group": "I4_1/amd", "property": "shifts of the vibrations at Γ with pressure", "method": {"name": "harmonic modes at Γ, from force constants by displacements in r²SCAN, in cells with 2% less and more volume, with the shape and atoms relaxed, in the same magnetic order", "program": "The DFT code, with our own scripts for the modes and their slopes", "known_error": "In our only test on a metal, Sb, the slope was nearly twice the measured one, while in 14 insulators without moments, half of 62 measured slopes, all under 10 cm⁻¹ per GPa, were met within 0.4."}, "notes": ["A Grüneisen parameter is −d ln ν/d ln V, and a slope is that times the frequency over the bulk modulus, both at zero pressure and 0 K.", "In our tests, two codes' Grüneisen parameters differed by up to 0.15 for lines above 170 cm⁻¹, and mostly by up to 0.4 for those from 90 to 150, and none under 90 was compared. For a line near 90 cm⁻¹ that pressure softens fast, they were −5.9 and −4.4.", "In our tests on 20 non-magnetic metals in r²SCAN, 1.5 times the k-points along each axis changed the highest line's Grüneisen parameter by 3% or less in 18, and by 10 and 14% in the other two.", "The k-points can move a metal's low modes far: in our tests a denser mesh raised one by half in one metal, and made a large imaginary one real in another.", "The values leave out spin–orbit coupling.", "The remaining notes are on the crystal's structure and ground state.", "r²SCAN can give a metal moments that are too large, or that the real one lacks, and can choose the wrong order.", "r²SCAN's large moments on Mn made several metals' volumes over 5% too large in our tests."], "caution": "Some of these results are doubtful; see the notes after them.", "values": {"highest_mode_slope_cm-1_per_GPa": 2.2, "highest_mode_gruneisen_parameter": 1.99, "least_gruneisen_parameter_of_modes_from_50_cm-1": 1.99, "modes": [{"frequency_cm-1": 61, "symmetry": "Eg", "allowed_in": "Raman", "gruneisen_parameter": 2.5, "slope_cm-1_per_GPa": 0.7, "kinetic_energy_and_motion": "Pt 96%"}, {"frequency_cm-1": 72, "symmetry": "Eu", "allowed_in": "infrared", "gruneisen_parameter": 2.4, "slope_cm-1_per_GPa": 0.8, "kinetic_energy_and_motion": "Pt 87%"}, {"frequency_cm-1": 96, "symmetry": "B1g", "allowed_in": "Raman", "gruneisen_parameter": 2.3, "slope_cm-1_per_GPa": 1.1, "kinetic_energy_and_motion": "Pt 96%"}, {"frequency_cm-1": 97, "symmetry": "Eg", "allowed_in": "Raman", "gruneisen_parameter": 2.7, "slope_cm-1_per_GPa": 1.3, "kinetic_energy_and_motion": "Pt 99%"}, {"frequency_cm-1": 105, "symmetry": "Eu", "allowed_in": "infrared", "gruneisen_parameter": 2.2, "slope_cm-1_per_GPa": 1.1, "kinetic_energy_and_motion": "Pt 98%"}, {"frequency_cm-1": 109, "symmetry": "B2u", "allowed_in": "neither Raman nor infrared", "gruneisen_parameter": 2.5, "slope_cm-1_per_GPa": 1.3, "kinetic_energy_and_motion": "Pt 99%"}, {"frequency_cm-1": 117, "symmetry": "A1g", "allowed_in": "Raman", "gruneisen_parameter": 2.2, "slope_cm-1_per_GPa": 1.2, "kinetic_energy_and_motion": "Pt 100%"}, {"frequency_cm-1": 121, "symmetry": "B2u", "allowed_in": "neither Raman nor infrared", "gruneisen_parameter": 2.2, "slope_cm-1_per_GPa": 1.3, "kinetic_energy_and_motion": "Pt 100%"}, {"frequency_cm-1": 139, "symmetry": "Eg", "allowed_in": "Raman", "gruneisen_parameter": 2.3, "slope_cm-1_per_GPa": 1.6, "kinetic_energy_and_motion": "Pt 90%"}, {"frequency_cm-1": 144, "symmetry": "A2u", "allowed_in": "infrared", "gruneisen_parameter": 2.7, "slope_cm-1_per_GPa": 1.9, "kinetic_energy_and_motion": "Pt 85%, Mn 15%"}, {"frequency_cm-1": 158, "symmetry": "Eu", "allowed_in": "infrared", "gruneisen_parameter": 2.4, "slope_cm-1_per_GPa": 1.9, "kinetic_energy_and_motion": "Pt 58%, Mn 42%"}, {"frequency_cm-1": 160, "symmetry": "A1g", "allowed_in": "Raman", "gruneisen_parameter": 2.3, "slope_cm-1_per_GPa": 1.8, "kinetic_energy_and_motion": "Pt 90%"}, {"frequency_cm-1": 161, "symmetry": "B1g", "allowed_in": "Raman", "gruneisen_parameter": 2.3, "slope_cm-1_per_GPa": 1.8, "kinetic_energy_and_motion": "Pt 77%, Mn 23%"}, {"frequency_cm-1": 164, "symmetry": "Eg", "allowed_in": "Raman", "gruneisen_parameter": 2.5, "slope_cm-1_per_GPa": 2.0, "kinetic_energy_and_motion": "Pt 73%, Mn 27%"}, {"frequency_cm-1": 181, "symmetry": "Eu", "allowed_in": "infrared", "gruneisen_parameter": 2.36, "slope_cm-1_per_GPa": 2.1, "kinetic_energy_and_motion": "Mn 56%, Pt 44%"}, {"frequency_cm-1": 185, "symmetry": "A2u", "allowed_in": "infrared", "gruneisen_parameter": 2.17, "slope_cm-1_per_GPa": 1.9, "kinetic_energy_and_motion": "Mn 72%, Pt 28%"}, {"frequency_cm-1": 190, "symmetry": "B2u", "allowed_in": "neither Raman nor infrared", "gruneisen_parameter": 2.06, "slope_cm-1_per_GPa": 1.9, "kinetic_energy_and_motion": "Mn 99%"}, {"frequency_cm-1": 196, "symmetry": "Eg", "allowed_in": "Raman", "gruneisen_parameter": 2.4, "slope_cm-1_per_GPa": 2.3, "kinetic_energy_and_motion": "Mn 88%"}, {"frequency_cm-1": 205, "symmetry": "Eu", "allowed_in": "infrared", "gruneisen_parameter": 2.53, "slope_cm-1_per_GPa": 2.5, "kinetic_energy_and_motion": "Mn 74%, Pt 26%"}, {"frequency_cm-1": 206, "symmetry": "Eg", "allowed_in": "Raman", "gruneisen_parameter": 2.34, "slope_cm-1_per_GPa": 2.3, "kinetic_energy_and_motion": "Mn 70%, Pt 30%"}, {"frequency_cm-1": 217, "symmetry": "B1g", "allowed_in": "Raman", "gruneisen_parameter": 2.16, "slope_cm-1_per_GPa": 2.3, "kinetic_energy_and_motion": "Mn 73%, Pt 27%"}, {"frequency_cm-1": 227, "symmetry": "A1g", "allowed_in": "Raman", "gruneisen_parameter": 1.99, "slope_cm-1_per_GPa": 2.2, "kinetic_energy_and_motion": "Mn 90%"}], "bulk_modulus_GPa": 205, "percent_change_of_axes_for_1_percent_of_volume": {"a": 0.32, "c": 0.35}}, "structure": {"origin_choice": 2, "cell": {"a": 3.897, "c": 23.581}, "sites": [["Mn", "8e", 0, 0.25, 0.2933], ["Pt", "8e", 0, 0.25, 0.1235], ["Pt", "8e", 0, 0.25, 0.7901]], "relaxed_in": "r²SCAN", "starting_structure": "a calculated one from the Alexandria database"}, "ground_state": {"method": "r²SCAN", "program": "dft", "energy_above_hull_meV_per_atom": 1, "magnetic_order": "antiferromagnetic"}, "notes_on_the_results": {"notes": ["If it's really a metal, free electrons largely hide the infrared lines.", "A separate calculation of its harmonic spectrum, by frozen waves, found no imaginary mode at its own wavevectors."]}, "run_times": {"this_property": ["r²SCAN relaxation in a fixed cell, 5 runs (12 atoms, 675 k-points, spin-polarised): from 31 s (2 steps) to 50 s (4 steps) on 16 vCPUs, summing to 3.5 min.", "r²SCAN finite-difference Γ-point phonons with their ground state, 3 runs (12 atoms, 675 k-points, spin-polarised): 28 to 33 min each on 16 vCPUs (Intel Xeon), summing to 92 min.", "Together these used 26 vCPU-hours."]}}